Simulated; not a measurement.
{"formula": "Ca4TlPbN2", "space_group": "Amm2", "property": "relaxed structure and formation energy", "method": {"name": "r²SCAN", "program": "our DFT code", "known_error": "On compounds other than oxides and halides in our tests, it missed measured formation enthalpies by 0.06 eV per atom and volumes by 1.6% on average. Its competing phases and elements may have used any of our builds. Put on one zero, their energies agreed within 0.13 meV per atom in nine of ten, but about one magnetic run in fifty ended in another state."}, "notes": ["A learned potential took the relaxation's first steps, and DFT finished it. No distortion of lower symmetry was looked for, except any that an order of spins or orbitals brings, so the crystal may be unstable against one.", "The hull is built from a list of measured and predicted phases of these elements, in the same method. Most of those were relaxed by a learned potential and then loosely by DFT, which in a few left the potential's cell as it was.", "Without spin–orbit coupling, which lowers free atoms of Tl, Pb, Bi and Po, the cohesive energy is too high.", "The states at the Fermi level are averaged over about 0.1 eV.", "A label such as Ca1 counts that element's sites, in the structure's order.", "The formation energy is relative to fcc Ca, hcp Tl, fcc Pb and N₂ molecules.", "Our list of phases has no other structure of this formula, so none was compared."], "structure": {"cell": {"a": 4.989, "b": 3.534, "c": 20.123}, "sites": [["Ca", "2a", 0, 0, 0], ["Ca", "2a", 0, 0, 0.1598], ["Ca", "2b", 0.5, 0, 0.4014], ["Ca", "2b", 0.5, 0, 0.5613], ["Tl", "2a", 0, 0, 0.8277], ["Pb", "2b", 0.5, 0, 0.7388], ["N", "2a", 0, 0, 0.5813], ["N", "2b", 0.5, 0, 0.9798]], "relaxed_in": "r²SCAN", "before_relaxation": {"source": "a calculated one from the Open Quantum Materials Database", "space_group": "Amm2", "cell": {"a": 5.019, "b": 3.528, "c": 20.162}, "sites": [["Ca", "2a", 0, 0, 0], ["Ca", "2a", 0, 0, 0.1602], ["Ca", "2b", 0.5, 0, 0.402], ["Ca", "2b", 0.5, 0, 0.5623], ["Tl", "2a", 0, 0, 0.8287], ["Pb", "2b", 0.5, 0, 0.7376], ["N", "2a", 0, 0, 0.5817], ["N", "2b", 0.5, 0, 0.9805]]}}, "values": {"formation_energy_eV_per_atom": -0.84, "energy_above_hull_meV_per_atom": 0, "cohesive_energy_eV_per_atom": 3.69, "band_gap_eV": 0.0, "states_at_fermi_level_per_eV_per_atom": 0.2, "unenhanced_sommerfeld_coefficient_mJ_per_K2_per_mol_of_atoms": 0.48, "density_g_per_cm3": 5.62, "volume_Å3_per_atom": 22.18, "magnetic_order": "none", "formation_energy_with_spin_orbit_eV_per_atom": -0.861, "band_gap_with_spin_orbit_eV": 0.0, "states_at_fermi_level_with_spin_orbit_per_eV_per_atom": 0.2, "dimensions_of_bonding": 3, "is_polar": true, "nearest_neighbours_Å": {"Ca–N": 2.37, "Tl–Pb": 3.07}, "neighbours": {"Ca1": "4 N (2 at 2.41 and 2 at 2.53 Å), 5 Ca (1 at 3.22 and 4 at 3.30 Å) and 1 Tl at 3.47 Å", "Ca2": "2 N at 2.37 Å (96° apart), 7 Ca (1 at 3.22, 2 at 3.53 and 4 at 3.64 Å), 4 Pb at 3.45 Å and 2 Tl at 3.81 Å", "Ca3": "2 N at 2.37 Å (96° apart), 7 Ca (1 at 3.22, 2 at 3.53 and 4 at 3.64 Å), 4 Tl at 3.40 Å and 2 Pb at 3.72 Å", "Ca4": "4 N (2 at 2.41 and 2 at 2.53 Å), 7 Ca (1 at 3.22, 4 at 3.30 and 2 at 3.53 Å) and 1 Pb at 3.57 Å", "Tl": "2 Pb at 3.07 Å (109° apart), 7 Ca (4 at 3.40, 1 at 3.47 and 2 at 3.81 Å) and 2 Tl at 3.53 Å", "Pb": "2 Tl at 3.07 Å (109° apart), 7 Ca (4 at 3.45, 1 at 3.57 and 2 at 3.72 Å) and 2 Pb at 3.53 Å", "N1 and N2": "6 Ca at 2.37 to 2.53 Å [NCa₆ octahedron, angles 84 to 96°]"}, "lowest_mixture_of_other_formulas": [{"formula": "Ca2PbN", "space_group": "Cmcm", "share_of_atoms": 0.35, "formation_energy_eV_per_atom": -0.857, "structure_is_from": "Alexandria"}, {"formula": "Ca2Tl2N", "space_group": "P-3m1", "share_of_atoms": 0.312, "formation_energy_eV_per_atom": -0.67, "structure_is_from": "Alexandria"}, {"formula": "Ca3N2", "space_group": "Ia-3", "share_of_atoms": 0.188, "formation_energy_eV_per_atom": -0.953, "structure_is_from": "the Materials Project"}, {"formula": "Ca7Pb3N2", "space_group": "Cmmm", "share_of_atoms": 0.15, "formation_energy_eV_per_atom": -0.919, "structure_is_from": "Alexandria"}], "energy_above_that_mixture_meV_per_atom": -14}, "notes_on_the_results": {"notes": ["The values with spin–orbit coupling rest on a further run, with no atom moved. All the others leave it out. In our tests on six compounds, our DFT code and VASP differed by 0.01 eV per atom on average in the coupling's effect on the formation energy. The coupling's change in the states at the Fermi level is only rough, above all near a band's edge, since its tetrahedra aren't corrected for the bands' curvature.", "Through their 4 N, Ca1 and Ca4 each share edges with 5 Ca, and corners with 10 Ca (Ca–N–Ca 94 to 179°). Through their 2 N, Ca2 and Ca3 each share an edge with 1 Ca, and corners with 8 Ca (Ca–N–Ca 96 to 179°). That count leaves out Tl and Pb.", "The relaxed crystal is itself among the listed phases, one from OQMD.", "No moments survive from a start with parallel spins."]}, "run_times": {"relaxation_and_ground_state": ["The learned potential PET-MAD, first guess at the structure, which DFT may not use (8 atoms): 22 s on 4 vCPUs (Intel Xeon).", "Our DFT code, r²SCAN single point, 4 runs (8 atoms): from 18 s (200 k-points, light settings) to 31 s (200 k-points, spin-polarised, light settings) on 4 vCPUs (Intel Xeon), summing to 1.8 min.", "Our DFT code, r²SCAN relaxation (8 atoms, 288 k-points, 6 steps): 23 s on 16 vCPUs (Intel Xeon).", "Our DFT code, r²SCAN single point with band energies (8 atoms, 336 k-points, bands at 239 k-points): 13 s on 16 vCPUs (Intel Xeon).", "Our DFT code, r²SCAN single point with density of states (8 atoms, 120 k-points, 960-point k-mesh for the density of states): 17 s on 16 vCPUs (Intel Xeon).", "Our DFT code, r²SCAN+SOC single point with density of states (8 atoms, 120 k-points, 960-point k-mesh for the density of states): 46 s on 16 vCPUs (Intel Xeon).", "Together these used 35 vCPU-minutes."]}}